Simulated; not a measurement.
{"formula": "La2IrZn3Ga4", "space_group": "P-4m2", "property": "orbital make-up of the electronic states", "method": {"name": "r²SCAN, with Löwdin's projections of the states", "program": "our DFT code", "known_error": "In our tests on 61 crystals, our DFT code and VASP agreed within 0.05 eV on a centre and 1 point on a share nine times in ten, but another choice of orbitals often changes a share by 10 to 60% of itself, and typically moves a centre by 0.1 eV, or by 0.3 for an early metal's d and 0.7 for a metal's p."}, "notes": ["Our DFT code projects the states on free atoms' orbitals, made orthogonal by Löwdin's method, and our own script averages over energy, so counts and shares are approximate.", "A shell's centre is the mean energy of the middle 80% of its filled states, over all its element's atoms, and its marks are the means around their 10% and 90% points. Its count includes its share of the bonds, so a formally empty shell has one too.", "In our tests against measurement (in arXiv:1505.05245 and arXiv:2007.11150), r²SCAN put the d states of Zn and Cd 1.6 to 3.2 eV too high.", "Energies are from the Fermi level, and states are counted down to −12 eV, or −17 for La 5d, Zn 3d, Ga 4s and Ga 4p. A shell may have gaps between its marks, so its centre is a mean and needn't be a level. Weight in a distant band can pull a mark far out, and the centre too.", "Densities of states are of both spins, and are converged to about 5%, except beside narrow peaks and in dips. Those at the Fermi level are averaged over about 0.1 eV, so beside a steep edge they take in its tail.", "The rest of the states lies in shells that aren't named, such as most elements' outer s, or in no orbital, as between the atoms. Most metals' empty p shells aren't projected on, so their neighbours' counts and shares take in part of that weight.", "The d shell of La is wide enough to take in part of the neighbours' states, so its weight in the filled states and at the Fermi level can be too high.", "The f shell of La is empty in the free atom, so its count is mixed in from other states, and its weight in the filled states and at the Fermi level depends much on the projection.", "These states are calculated without spin–orbit coupling, which would split Ir 5d."], "values": {"filled_shells": {"La 5d": {"electrons_per_atom": 2.3, "centre_eV": -2.36, "lower_mark_eV": -7.0, "upper_mark_eV": -0.3}, "La 4f": {"electrons_per_atom": 0.2, "centre_eV": -1.65, "lower_mark_eV": -4.9, "upper_mark_eV": -0.2}, "Ir 5d": {"electrons_per_atom": 8.1, "centre_eV": -2.48, "lower_mark_eV": -4.2, "upper_mark_eV": -0.9}, "Zn 3d": {"electrons_per_atom": 9.9, "centre_eV": -7.6, "lower_mark_eV": -8.0, "upper_mark_eV": -7.2}, "Ga 4s": {"electrons_per_atom": 1.3, "centre_eV": -6.58, "lower_mark_eV": -9.1, "upper_mark_eV": -2.4}, "Ga 4p": {"electrons_per_atom": 2.5, "centre_eV": -2.84, "lower_mark_eV": -7.0, "upper_mark_eV": -0.6}}, "states_at_the_fermi_level_per_eV_per_atom": 0.49, "mean_states_per_eV_per_atom_in_ranges_from_the_fermi_level": {"−1.5 to 0 eV": 0.53, "−0.3 to 0 eV": 0.53, "0 to 0.3 eV": 0.46, "0 to 1.5 eV": 0.35}, "shares_at_the_fermi_level_percent": {"La 5d": 33, "Ga 4p": 30, "Ir 5d": 19, "La 4f": 4, "Ga 4s": 4, "Zn 3d": 1, "the rest": 9}, "states_at_the_fermi_level_per_eV_per_atom_of_its_element": {"La 5d": 0.81, "La 4f": 0.099, "Ir 5d": 0.93, "Zn 3d": 0.017, "Ga 4s": 0.046, "Ga 4p": 0.37}}, "structure": {"cell": {"a": 4.277, "c": 10.544}, "sites": [["La", "2g", 0, 0.5, 0.2462], ["Ir", "1a", 0, 0, 0], ["Zn", "1b", 0.5, 0.5, 0], ["Zn", "2g", 0, 0.5, 0.6342], ["Ga", "1c", 0.5, 0.5, 0.5], ["Ga", "1d", 0, 0, 0.5], ["Ga", "2g", 0, 0.5, 0.8726]], "relaxed_in": "r²SCAN", "starting_structure": "a calculated one from the Alexandria database"}, "ground_state": {"method": "r²SCAN", "program": "our DFT code", "energy_above_hull_meV_per_atom": 68, "magnetic_order": "none"}, "notes_on_the_results": {"notes": ["Within 1.5 eV of the Fermi level the density of states, per eV and atom and averaged over about 0.1 eV, is highest (0.66) at −1.35 eV. Within 1.5 eV of the Fermi level it is lowest (0.089) at +1.30 eV."]}, "run_times": {"this_property": ["Our DFT code, r²SCAN single point with density of states (10 atoms, 256 k-points, 1,575-point k-mesh for the density of states): 28 s on 16 vCPUs (AMD EPYC)."]}}